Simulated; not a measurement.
{"formula": "Cs3SrCu2(SCN)7", "space_group": "I-42m", "property": "band gap under pressure", "method": {"name": "r²SCAN, from cells of slightly less and more volume with the shape and atoms relaxed, at 0 K", "program": "dft", "known_error": "In our tests of r²SCAN on nine mostly stiff crystals without moments, the gap's dE/d ln V was on average 1.0 eV from the measured one and its dE/dP 7 meV per GPa, though a soft crystal's error per GPa can be many times that."}, "notes": ["The remaining notes are on the crystal's structure and ground state.", "r²SCAN puts Cu's and Ag's filled d levels too high, so such a compound's gap is typically 0.6 to 1.1 eV too narrow, and can close."], "caution": "Some of these results are doubtful; see the notes after them.", "structure": {"cell": {"a": 10.842, "c": 19.944}, "sites": [["Cs", "4c", 0, 0.5, 0], ["Cs", "8i", 0.2356, 0.2356, 0.2014], ["Sr", "4e", 0, 0, 0.4046], ["Cu", "8i", 0.1465, 0.1465, 0.9026], ["C", "4e", 0, 0, 0.2069], ["C", "8i", 0.2107, 0.2107, 0.5041], ["C", "16j", 0.0748, 0.316, 0.355], ["N", "4e", 0, 0, 0.2656], ["N", "8i", 0.1346, 0.1346, 0.4988], ["N", "16j", 0.0021, 0.2365, 0.3605], ["S", "4e", 0, 0, 0.1238], ["S", "8i", 0.1828, 0.1828, 0.0145], ["S", "16j", 0.0726, 0.3235, 0.848]], "relaxed_in": "r²SCAN", "starting_structure": "a calculated one from the Materials Project"}, "values": {"gap_slope_with_pressure_meV_per_GPa": 73.8, "gap_slope_with_log_volume_eV": -1.44, "least_direct_gap_slope_with_log_volume_eV": -1.36, "hydrostatic_bulk_modulus_GPa": 19.5}, "ground_state": {"method": "r²SCAN", "program": "dft", "energy_above_hull_meV_per_atom": 147, "band_gap_eV": 3.29, "magnetic_order": "none"}, "notes_on_the_results": {"notes": ["With 2% less and more volume (steps of 0.02 in ln V), and the shape and atoms relaxed, the pressure changes by +0.42 and −0.36 GPa, which is a bulk modulus of 19.5 GPa. Each 1% of volume changes a by 0.27% and c by 0.45%.", "The r²SCAN gap changes by +29 meV when squeezed and by −29 meV when stretched, so dE/d ln V is −1.44 eV and dE/dP is 73.8 meV per GPa.", "The least direct gap changes by +27 meV when squeezed and by −27 meV when stretched, so its dE/d ln V is −1.36 eV and its dE/dP is 69.8 meV per GPa.", "Its elastic constants didn't settle whether the structure is mechanically stable, and these results are for it with its symmetry kept."]}, "run_times": {"this_property": ["r²SCAN relaxation in a fixed cell, 7 runs (54 atoms, 32 k-points): from 42 s (3 steps) to 2.4 min (5 steps) on 16 vCPUs, summing to 9.4 min.", "r²SCAN single point with band energies, 3 runs (54 atoms, 16 k-points, bands at 10 k-points): 23 to 49 s each on 16 vCPUs (Intel Xeon), summing to 1.7 min.", "Together these used 3.0 vCPU-hours."]}}